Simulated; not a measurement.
{"material": "amorphous SiO₂/largely crystalline HfO₂ with an oxide layer of 50% Nd and 50% P", "family": "dipole layers between amorphous silica and largely crystalline hafnia", "design": {"dopant": "Nd", "codopant": "P", "share": 50}, "added_cations_1e14_per_cm2": {"Nd": 3.63, "P": 3.63}, "method": "Learned potentials made this structure. NEP89 quenched the two films, and PET-MAD relaxed them, and then, with every mass set to 25 u, melted the middle of the stack at 5000 K, held it at 3200 K for 4.5 ps, cooled it to 1400 K in 9 ps and then to 100 K, and relaxed it. r²SCAN in our DFT code at 500 eV (PAW, Γ point, dipole correction) then relaxed it for up to 12 steps, towards 0.12 eV/Å. Atoms tagged 0 stayed where the potentials put them, and those tagged 2 moved as one body. The undoped stacks' and crystalline oxides' values were calculated beforehand in our DFT code, with the same PAW files. A threshold shift is the vacuum step of a blank, which is the same stack with a layer of HfO₂, less this stack's. The learned potential is poor for open 4f shells, so it melted La in place of Nd, and only the DFT relaxation tells the two apart. There Nd is trivalent, with its 4f electrons held in the core, so their levels are left out of the gap. In trials with P alone, no chain of bonds joined the silica to the hafnia in 3 of 16 cells. The shift of such a cell is that of two separate faces with the oxide between them, and not of a bonded gate stack.", "check_against_measurements": "This method missed its check: for six elements, differences between mean shifts were 0.32 V off, where 0.25 was allowed and predicting no change gives 0.44. That supports a large change's direction, and not its size. The other quantities are unchecked. No measured shift was compared for Nd. No measured shift was compared for P.", "limits": "There is no silicon channel, gate metal or fixed charge, and the layer was put at the interface by hand. The potentials have no explicit long-range electrostatics. PET-MAD's energies favour large dipoles more than r²SCAN's do, so it probably exaggerates differences between layers. The slab's free faces can set its gap. The melt's height is fixed by an assumed volume for each oxide, which the added thickness mostly repeats.", "note": "This is one small glass. Its step scatters from glass to glass by 0.6 to 1.2 V, depending on the layer, so only the mean of many is a prediction. A state's shares are as our DFT code divides it among the atoms, and another division would give other shares.", "caution": "Some of these results are doubtful; see the notes after them.", "zero_of_the_shifts": "The blank only adds HfO₂ to HfO₂, which should shift nothing, yet its vacuum step lies 0.26 ± 0.05 V from that of the stack with no layer, for an unknown cause. So the zero of these shifts is unsure by about that much, and those from the blank were mostly more negative than the measured ones.", "threshold_shift_of_all_cells_V": {"mean": -0.519, "standard_error": 0.081, "cells": 128, "mean_from_the_stack_with_no_layer": -0.254}, "r2SCAN": {"vacuum_step_hafnia_less_silica_eV": -1.892, "slab_gap_eV": 3.522, "highest_filled_state_shares": {"O": 0.92, "Si": 0.01, "Hf": 0.0, "Nd": 0.06, "P": 0.0}, "lowest_empty_state_shares": {"O": 0.39, "Si": 0.0, "Hf": 0.61, "Nd": 0.0, "P": 0.0}, "threshold_shift_V": 0.662, "largest_force_left_eV_per_angstrom": 0.558, "dopants": {"Nd": {"effective_coordination_number": 4.68, "oxygen_bond_angstrom": 2.346, "share_of_its_oxygens_on_Si": 0.11, "share_of_its_oxygens_on_Hf": 0.47}, "P": {"effective_coordination_number": 3.93, "oxygen_bond_angstrom": 1.545, "share_of_its_oxygens_on_Si": 0.12, "share_of_its_oxygens_on_Hf": 0.44}}, "Si_O_Si_bridges": 46, "oxygens_on_one_Si": 4, "O_O_bonds": 0}, "structure_from_the_learned_potentials": {"cell_angstrom": [10.5, 10.5, 30.0], "elements": "O Si O O Si Si O O O O O Si O Si O Si O O Si O O O O Si Si O Si O Si O Si O O O Si Si O O Si O O O Si O Si O Si Si Si O O O Si Si O O O Si O O O O O O O Si O O O O O O O O O Hf Hf O O O O O O O O Hf O O O O O O O Hf O O O O O O Hf Hf O O O O Hf O Hf Hf O O O Hf Hf O O O O Hf O O O Hf O Hf O O O Hf Hf Hf O Hf O Hf O Hf Hf Hf Hf O O Hf O Nd P O O O O O O P O O O Nd O O P O O O P O Nd Nd", "tags": "100000110010011000101101101111001010101110010001001100001110001000001010212211122222122112221212211112211111122111121221112122222222221111221111111111111111111111111111", "positions_angstrom": [[8.39, 9.381, 9.647], [5.124, 1.172, 6.254], [5.323, 3.706, 8.592], [8.865, 1.651, 5.957], [7.66, 2.62, 6.476], [10.136, 1.412, 6.927], [7.554, 1.556, 12.279], [3.349, 0.356, 10.681], [8.237, 4.099, 6.223], [4.528, 6.225, 8.598], [8.814, 8.784, 14.245], [8.641, 9.618, 8.084], [7.549, 8.554, 5.232], [3.325, 1.087, 12.163], [3.006, 2.674, 11.941], [0.167, 6.698, 8.618], [8.772, 8.165, 7.382], [3.753, 8.69, 9.059], [2.746, 9.917, 9.484], [9.89, 0.076, 7.805], [9.549, 3.964, 10.377], [4.912, 1.098, 12.642], [0.75, 8.021, 7.822], [9.217, 8.824, 12.678], [1.132, 7.952, 11.087], [2.434, 0.303, 8.118], [7.212, 8.778, 10.586], [9.823, 3.776, 15.105], [2.202, 3.61, 10.921], [3.218, 4.404, 9.969], [5.025, 7.752, 8.643], [9.002, 6.321, 5.414], [5.99, 1.904, 10.326], [10.246, 2.674, 7.956], [9.078, 1.307, 11.801], [6.013, 2.256, 8.789], [9.494, 10.37, 12.313], [3.163, 4.462, 7.195], [10.203, 2.683, 9.565], [1.126, 4.479, 11.863], [6.32, 9.964, 11.196], [3.552, 1.296, 5.874], [1.809, 5.321, 6.892], [2.353, 0.526, 13.308], [9.44, 5.14, 6.442], [1.423, 5.681, 8.445], [2.34, 0.419, 6.508], [10.074, 4.003, 11.923], [8.935, 7.883, 5.773], [7.305, 10.165, 7.359], [1.403, 9.28, 10.16], [10.052, 2.435, 12.507], [4.047, 4.688, 8.587], [1.264, 8.144, 6.273], [5.156, 1.198, 7.892], [0.493, 4.634, 6.172], [6.236, 7.823, 9.74], [6.166, 0.999, 11.642], [9.357, 1.444, 10.208], [9.471, 5.82, 7.919], [0.996, 1.225, 6.102], [10.416, 8.448, 5.369], [0.172, 8.176, 12.436], [2.024, 6.709, 6.026], [6.22, 2.295, 5.764], [6.49, 9.203, 6.311], [7.465, 2.416, 8.08], [5.609, 8.139, 7.167], [0.073, 7.048, 10.179], [2.268, 9.375, 5.985], [1.257, 2.639, 10.013], [5.518, 10.246, 5.576], [4.467, 4.984, 24.718], [2.914, 5.872, 20.038], [6.951, 10.232, 22.95], [8.426, 3.233, 24.337], [9.686, 6.725, 20.556], [5.535, 8.6, 21.105], [2.525, 3.56, 15.048], [1.701, 3.23, 22.951], [4.469, 8.482, 24.714], [6.948, 3.234, 22.954], [9.673, 3.241, 22.75], [4.469, 1.483, 24.715], [6.396, 1.757, 17.047], [5.836, 4.984, 23.245], [4.426, 10.235, 22.757], [2.021, 1.354, 17.004], [0.51, 5.013, 21.115], [1.701, 6.73, 22.953], [2.027, 1.478, 24.765], [9.721, 1.485, 24.703], [8.072, 2.854, 19.596], [0.588, 4.98, 23.236], [8.335, 5.126, 20.89], [7.281, 8.484, 24.766], [2.026, 4.977, 24.766], [8.386, 7.151, 18.94], [2.993, 1.392, 21.02], [2.895, 3.387, 19.289], [9.726, 3.412, 20.551], [0.591, 8.479, 23.234], [4.422, 6.735, 22.759], [5.392, 4.934, 21.078], [8.389, 8.478, 21.063], [10.061, 5.314, 18.918], [6.738, 1.417, 19.027], [0.505, 3.026, 19.017], [6.296, 3.64, 16.433], [0.591, 1.479, 23.233], [7.282, 1.482, 24.764], [5.787, 9.992, 18.921], [5.656, 3.322, 19.082], [7.078, 8.551, 19.604], [4.298, 3.025, 20.611], [2.027, 8.481, 24.765], [0.003, 1.467, 21.039], [6.95, 6.732, 22.955], [1.704, 10.23, 22.948], [1.554, 4.908, 19.004], [3.978, 9.184, 15.083], [7.372, 4.827, 17.506], [9.72, 4.985, 24.71], [6.93, 4.923, 19.493], [9.721, 8.481, 24.706], [8.427, 6.731, 24.338], [4.421, 3.238, 22.76], [9.674, 6.734, 22.749], [7.279, 4.982, 24.768], [3.172, 3.229, 24.344], [8.427, 10.231, 24.335], [5.838, 1.482, 23.243], [9.677, 10.233, 22.749], [3.173, 10.229, 24.341], [0.363, 8.395, 21.175], [1.908, 1.554, 18.971], [5.696, 1.422, 20.956], [4.418, 6.804, 20.67], [3.173, 6.729, 24.344], [5.839, 8.483, 23.243], [4.29, 10.355, 20.534], [0.991, 7.464, 18.876], [8.238, 10.491, 19.446], [9.804, 10.059, 20.685], [8.863, 8.776, 16.728], [9.513, 6.458, 16.986], [8.673, 4.531, 14.458], [2.063, 5.041, 17.047], [2.467, 7.453, 11.772], [10.226, 0.012, 15.402], [2.654, 8.93, 17.647], [1.056, 10.015, 19.282], [5.884, 6.758, 19.296], [1.912, 8.697, 18.928], [8.478, 5.929, 14.98], [3.04, 8.633, 20.08], [0.371, 8.052, 15.478], [0.993, 1.877, 14.848], [3.146, 6.002, 15.012], [4.443, 4.336, 16.391], [9.722, 9.092, 15.518], [7.331, 3.751, 14.677], [3.89, 0.953, 18.849], [8.027, 8.126, 11.832], [3.024, 4.753, 15.837], [8.995, 4.731, 12.9], [4.124, 0.108, 16.606], [2.454, 8.039, 14.069]]}, "structure_after_r2SCAN": {"cell_angstrom": [10.5, 10.5, 30.0], "elements": "O Si O O Si Si O O O O O Si O Si O Si O O Si O O O O Si Si O Si O Si O Si O O O Si Si O O Si O O O Si O Si O Si Si Si O O O Si Si O O O Si O O O O O O O Si O O O O O O O O O Hf Hf O O O O O O O O Hf O O O O O O O Hf O O O O O O Hf Hf O O O O Hf O Hf Hf O O O Hf Hf O O O O Hf O O O Hf O Hf O O O Hf Hf Hf O Hf O Hf O Hf Hf Hf Hf O O Hf O Nd P O O O O O O P O O O Nd O O P O O O P O Nd Nd", "tags": "100000110010011000101101101111001010101110010001001100001110001000001010212211122222122112221212211112211111122111121221112122222222221111221111111111111111111111111111", "positions_angstrom": [[8.405, 9.379, 9.648], [5.124, 1.172, 6.254], [5.323, 3.706, 8.592], [8.865, 1.651, 5.957], [7.66, 2.62, 6.476], [10.136, 1.412, 6.927], [7.591, 1.547, 12.316], [3.414, 0.319, 10.664], [8.237, 4.099, 6.223], [4.528, 6.225, 8.598], [8.932, 8.98, 14.281], [8.641, 9.618, 8.084], [7.549, 8.554, 5.232], [3.398, 1.056, 12.125], [3.038, 2.622, 11.903], [0.167, 6.698, 8.618], [8.772, 8.165, 7.382], [3.753, 8.69, 9.059], [2.748, 9.912, 9.473], [9.89, 0.076, 7.805], [9.658, 4.013, 10.27], [4.965, 1.143, 12.642], [0.75, 8.021, 7.822], [9.278, 8.905, 12.689], [1.125, 7.999, 11.064], [2.434, 0.303, 8.118], [7.222, 8.797, 10.598], [10.081, 4.203, 14.842], [2.25, 3.565, 10.888], [3.244, 4.388, 9.958], [5.025, 7.752, 8.643], [9.002, 6.321, 5.414], [6.036, 1.948, 10.336], [10.246, 2.674, 7.956], [9.118, 1.369, 11.815], [6.013, 2.256, 8.789], [9.604, 10.44, 12.297], [3.163, 4.462, 7.195], [10.249, 2.671, 9.549], [1.231, 4.491, 11.796], [6.321, 10.001, 11.152], [3.552, 1.296, 5.874], [1.809, 5.321, 6.892], [2.416, 0.465, 13.26], [9.44, 5.14, 6.442], [1.423, 5.681, 8.445], [2.34, 0.419, 6.508], [10.174, 4.075, 11.807], [8.935, 7.883, 5.773], [7.305, 10.165, 7.359], [1.376, 9.333, 10.137], [10.072, 2.54, 12.478], [4.047, 4.688, 8.587], [1.264, 8.144, 6.273], [5.156, 1.198, 7.892], [0.493, 4.634, 6.172], [6.24, 7.839, 9.749], [6.215, 1.022, 11.636], [9.344, 1.492, 10.213], [9.471, 5.82, 7.919], [0.996, 1.225, 6.102], [10.416, 8.448, 5.369], [0.202, 8.204, 12.434], [2.024, 6.709, 6.026], [6.22, 2.295, 5.764], [6.49, 9.203, 6.311], [7.465, 2.416, 8.08], [5.609, 8.139, 7.167], [0.078, 7.066, 10.175], [2.268, 9.375, 5.985], [1.301, 2.578, 9.997], [5.518, 10.246, 5.576], [5.3, 4.962, 23.99], [3.75, 5.922, 19.213], [7.785, 10.211, 22.222], [9.26, 3.212, 23.609], [10.461, 6.687, 19.885], [6.367, 8.611, 20.356], [2.733, 3.631, 14.578], [2.535, 3.208, 22.223], [5.302, 8.46, 23.986], [7.782, 3.213, 22.226], [10.507, 3.22, 22.022], [5.303, 1.461, 23.986], [6.939, 1.708, 16.35], [6.67, 4.962, 22.516], [5.26, 10.214, 22.029], [2.709, 1.237, 16.468], [1.367, 4.985, 20.403], [2.535, 6.708, 22.225], [2.86, 1.456, 24.036], [10.555, 1.464, 23.975], [8.756, 2.884, 18.937], [1.421, 4.959, 22.508], [9.164, 5.065, 20.325], [8.114, 8.463, 24.037], [2.859, 4.956, 24.038], [9.013, 6.784, 18.371], [3.772, 1.337, 20.39], [3.561, 3.39, 18.728], [10.465, 3.406, 19.803], [1.424, 8.458, 22.506], [5.256, 6.714, 22.031], [6.212, 4.935, 20.354], [9.214, 8.441, 20.144], [10.756, 5.165, 18.326], [7.457, 1.398, 18.305], [1.222, 2.976, 18.227], [6.597, 3.668, 16.13], [1.425, 1.458, 22.505], [8.115, 1.461, 24.036], [6.484, 9.965, 18.14], [6.336, 3.371, 18.285], [7.903, 8.531, 18.644], [5.078, 2.979, 19.888], [2.86, 8.46, 24.037], [0.886, 1.447, 20.26], [7.784, 6.711, 22.227], [2.537, 10.209, 22.22], [2.282, 4.913, 18.393], [4.543, 9.206, 14.42], [8.027, 4.766, 16.883], [10.553, 4.964, 23.982], [7.773, 4.999, 18.858], [10.555, 8.46, 23.977], [9.261, 6.71, 23.61], [5.255, 3.217, 22.031], [10.508, 6.713, 22.021], [8.113, 4.961, 24.04], [4.005, 3.208, 23.615], [9.261, 10.21, 23.607], [6.672, 1.461, 22.515], [10.511, 10.212, 22.021], [4.007, 10.208, 23.613], [1.15, 8.395, 20.489], [2.61, 1.533, 18.46], [6.497, 1.411, 20.234], [5.23, 6.818, 19.927], [4.007, 6.708, 23.615], [6.673, 8.462, 22.514], [5.097, 10.311, 19.839], [1.667, 7.396, 18.264], [8.955, 10.586, 18.812], [10.576, 10.045, 19.96], [9.098, 8.725, 16.701], [10.154, 6.257, 16.392], [8.831, 4.828, 14.184], [2.392, 5.26, 16.403], [2.503, 7.524, 11.67], [10.315, 0.179, 15.541], [3.31, 8.808, 16.931], [1.771, 9.953, 18.569], [6.599, 6.794, 18.512], [2.612, 8.628, 18.25], [8.628, 6.243, 14.663], [3.782, 8.641, 19.36], [0.618, 8.268, 15.344], [1.33, 1.865, 14.762], [3.527, 6.04, 14.336], [4.74, 4.402, 15.845], [9.92, 9.225, 15.497], [7.579, 3.94, 14.36], [4.678, 1.071, 18.249], [8.045, 8.226, 11.886], [3.365, 4.845, 15.225], [9.133, 4.967, 12.632], [4.813, 0.053, 16.031], [2.784, 8.173, 13.866]]}, "notes_on_the_results": {"known_limit": "Where our DFT code holds a lanthanide's 4f shell in the core, it uses pslibrary's PAW files with an added f projector. That projector was set by agreement with VASP, so a repeat in VASP isn't wholly independent. "}, "run_times": ["melt and quench of 2 cells with the learned potential PET-MAD, 64 runs (168 atoms): 2,090 to 5,038 s each on 4 vCPUs (AMD EPYC, Intel Xeon).", "r²SCAN relaxation in our DFT code, 128 runs (168 atoms): 156 to 801 s each on 16 vCPUs (AMD EPYC, Intel Xeon).", "HSE06 single point in our DFT code, 4 runs (168 atoms): 459 to 855 s each on 16 vCPUs (AMD EPYC, Intel Xeon)."]}